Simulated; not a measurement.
{"formula": "Nb3Pb", "space_group": "Pm-3n", "property": "relaxed structure and ground state", "method": {"name": "PBE+D3", "program": "dft", "in_general": "The crystal is relaxed with density functional theory in a plane-wave PAW code, using PBE+D3, with spin. That is PBE, a GGA functional, with the D3(BJ) correction for dispersion forces. DFT starts from a learned potential's guess (PET-MAD or PET-OMat) where that lies near the starting structure, and from the starting structure too where the guess goes far. A few collinear magnetic orders are tried wherever a moment survives, and the relaxation keeps the starting symmetry unless such an order lowers it. All this is at 0 K, for perfectly ordered crystals, without zero-point energy, spin–orbit coupling or a Hubbard U."}, "structure": {"cell": {"a": 5.304}, "sites": [["Nb", "6c", 0.25, 0, 0.5], ["Pb", "2a", 0, 0, 0]], "relaxed_in": "PBE+D3", "starting_structure": "a measured one from the Crystallography Open Database", "before_relaxation": {"space_group": "Pm-3n", "cell": {"a": 5.27}, "sites": [["Nb", "6c", 0.25, 0, 0.5], ["Pb", "2a", 0, 0, 0]]}}, "values": {"volume_Å3_per_atom": 18.66, "density_g_per_cm3": 10.81, "formation_energy_eV_per_atom": 0.086, "band_gap_eV": 0.0, "magnetic_order": "none"}, "measured": ["Measured at an unlisted temperature: a = 5.270 Å (Monatshefte für Chemie 94, 473, 1963; COD 1523834). The relaxed volume is 1.9% larger."], "notes_on_the_results": {"notes": ["Relaxed Nb₃Pb: space group Pm-3n, 8 atoms in the primitive cell, 18.66 Å³ per atom, 10.81 g/cm³", "Neighbours: Nb has 10 Nb (2 at 2.65 and 8 at 3.25 Å) and 4 Pb at 2.97 Å. Pb has 12 Nb at 2.97 Å [icosahedron].", "Formation energy: 0.086 eV per atom, from bcc Nb (space group Im-3m) and fcc Pb (space group Fm-3m).", "Magnetism: no moments. No lower state came from starting with parallel or opposed spins.", "Band gap (PBE+D3): none, so it is a metal. The density of states at the Fermi level, averaged over about 0.1 eV, is 1.74 per eV per atom."]}, "run_times": {"this_calculation": ["PBE+D3 single point, 11 runs: from 5 s (8 atoms, 256 k-points, spin-polarised, light settings) to 29 s (16 atoms, 128 k-points, spin-polarised, light settings) on 4 vCPUs, summing to 2.8 min.", "PBE+D3 relaxation (8 atoms, 256 k-points, 5 steps): 15 s on 4 vCPUs (Intel Xeon).", "PBE+D3 single point with band energies, 2 runs (8 atoms, 500 k-points, bands at 68 k-points): 25 to 27 s each on 4 vCPUs (Intel Xeon).", "s-dftd3, D3 dispersion energies at several volumes (8 atoms): 2 s on 4 vCPUs (AMD EPYC).", "Together these used 16 vCPU-minutes."]}}